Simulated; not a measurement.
{"formula": "LiAgSn2Se4", "space_group": "Fmm2", "property": "relaxed structure and formation energy", "method": {"name": "r²SCAN+rVV10", "program": "dft"}, "notes": ["A learned potential took the relaxation's first steps, and DFT finished it. No distortion of lower symmetry was looked for, except any that an order of spins or orbitals brings, so the crystal may be unstable against one.", "The values with spin–orbit coupling rest on a further run, with no atom moved. All the others leave it out.", "The hull is built from a list of measured and predicted phases of these elements, in the same method. Most of those were relaxed by a learned potential and then loosely by DFT, which in a few left the potential's cell as it was.", "In our tests the cohesive energies of 22 transition metals missed by 0.4 eV per atom on average, and a compound carries its elements' errors in proportion.", "The states at the Fermi level are averaged over about 0.1 eV.", "A label such as Se1 counts that element's sites, in the structure's order.", "The formation energy is relative to bcc Li, fcc Ag, grey Sn and trigonal Se.", "Our list of phases has no other structure of this formula, so none was compared."], "values": {"formation_energy_eV_per_atom": -0.522, "energy_above_hull_meV_per_atom": 72, "cohesive_energy_eV_per_atom": 3.34, "band_gap_eV": 0.0, "states_at_fermi_level_per_eV_per_atom": 0.15, "unenhanced_sommerfeld_coefficient_mJ_per_K2_per_mol_of_atoms": 0.36, "density_g_per_cm3": 5.36, "volume_Å3_per_atom": 25.87, "magnetic_order": "none", "formation_energy_with_spin_orbit_eV_per_atom": -0.517, "band_gap_with_spin_orbit_eV": 0.0, "states_at_fermi_level_with_spin_orbit_per_eV_per_atom": 0.15, "dimensions_of_bonding": 3, "is_polar": true, "nearest_neighbours_Å": {"Li–Se": 2.54, "Ag–Se": 2.66, "Sn–Se": 2.66}, "neighbours": {"Li": "4 Se (2 at 2.54 and 2 at 2.63 Å) [LiSe₄, with angles of 101, 102 and 143°]", "Ag": "4 Se (2 at 2.66 and 2 at 2.69 Å) [AgSe₄, with angles of 101, 105 and 144°]", "Sn": "4 Se (2 at 2.66 and 2 at 2.67 Å) [SnSe₄, with angles of 99, 102, 103 and 142°]", "Se1": "1 Li at 2.63 Å, 2 Sn at 2.67 Å and 1 Ag at 2.69 Å", "Se2": "1 Li at 2.54 Å, 1 Ag at 2.66 Å and 2 Sn at 2.66 Å"}, "lowest_mixture_of_other_formulas": [{"formula": "AgSnSe2", "space_group": "R-3m", "share_of_atoms": 0.5, "formation_energy_eV_per_atom": -0.357, "structure_is_from": "the Materials Project"}, {"formula": "Li2SnSe3", "space_group": "Cc", "share_of_atoms": 0.375, "formation_energy_eV_per_atom": -0.949, "structure_is_from": "the Materials Project"}, {"formula": "SnSe", "space_group": "Pnma", "share_of_atoms": 0.125, "formation_energy_eV_per_atom": -0.478, "structure_is_from": "the Materials Project"}], "energy_above_that_mixture_meV_per_atom": 72}, "structure": {"cell": {"a": 8.14, "b": 10.088, "c": 10.083}, "sites": [["Li", "4a", 0, 0, 0], ["Ag", "4a", 0, 0, 0.5014], ["Sn", "8b", 0.25, 0.25, 0.2546], ["Se", "8c", 0, 0.2467, 0.0834], ["Se", "8d", 0.2412, 0, 0.8397]], "relaxed_in": "r²SCAN+rVV10", "before_relaxation": {"source": "a calculated one from the Alexandria database", "space_group": "Fmm2", "cell": {"a": 8.244, "b": 9.954, "c": 10.956}, "sites": [["Li", "4a", 0, 0, 0], ["Ag", "4a", 0, 0, 0.4984], ["Sn", "8b", 0.25, 0.25, 0.257], ["Se", "8c", 0, 0.2474, 0.097], ["Se", "8d", 0.2414, 0, 0.8496]]}}, "notes_on_the_results": {"notes": ["Through its 4 Se, Li shares corners with 4 Ag and 8 Sn. Through its 4 Se, Ag shares corners with 4 Li and 8 Sn. Through its 4 Se, Sn shares corners with 4 Li, 4 Ag and 4 Sn (Sn–Se–Sn 99 to 142°).", "No lower state came from starting with parallel spins.", "Its electrons could fill whole bands, but these overlap the next by at least 0.84 eV.", "With spin–orbit coupling it has no gap, as the last band that the electrons could fill and the next overlap by at least 0.82 eV. Without it there is none, as they overlap by at least 0.84 eV. The two overlaps come from different k-points, so a change in them needn't all be the coupling's."], "on_the_method": {"known_error": "On compounds with a large volume per atom in our tests, it missed measured formation enthalpies by 0.06 eV per atom and volumes by 1.7% on average. Its competing phases and elements may have used any of our builds. Put on one zero, their energies agreed within 0.13 meV per atom in nine of ten, but about one magnetic run in fifty ended in another state."}}, "run_times": {"relaxation_and_ground_state": ["The learned potential PET-MAD, first guess at the structure, which DFT may not use (8 atoms): 8 s on 4 vCPUs (AMD EPYC).", "r²SCAN+rVV10 single point, 4 runs (8 atoms): from 14 s (192 k-points, light settings) to 29 s (192 k-points, spin-polarised, light settings) on 4 vCPUs (Intel Xeon), summing to 85 s.", "r²SCAN+rVV10 single point (8 atoms, 432 k-points): 17 s on 16 vCPUs (Intel Xeon).", "r²SCAN+rVV10 relaxation (8 atoms, 192 k-points, 8 steps): 13 s on 16 vCPUs (AMD EPYC).", "r²SCAN+rVV10 single point with band energies, 2 runs (8 atoms, 6×6×6 k-mesh): 16 s (bands at 171 k-points) and 25 s (bands at 624 k-points) on 16 vCPUs (Intel Xeon).", "r²SCAN+rVV10 single point with band energies, 2 runs (8 atoms, 6×6×6 k-mesh, bands at 22 k-points): 22 to 27 s each on 4 vCPUs (Intel Xeon).", "r²SCAN+rVV10 single point with density of states (8 atoms, 105 k-points, 840-point k-mesh for the density of states): 17 s on 16 vCPUs (Intel Xeon).", "r²SCAN+rVV10+SOC single point with density of states (8 atoms, 105 k-points, 840-point k-mesh for the density of states): 1.8 min on 16 vCPUs (Intel Xeon).", "r²SCAN+rVV10+SOC single point with band energies (8 atoms, 105 k-points, bands at 13 k-points): 17 s on 16 vCPUs (Intel Xeon).", "Together these used 65 vCPU-minutes."]}}